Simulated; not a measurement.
{"material": "amorphous La₅₆Ba₄₄ oxide", "family": "optical oxide films and glasses", "design": {"base": "La", "second": "Ba", "second_percent": 44, "third": null, "third_percent": 0, "fourth": null, "fourth_percent": 0}, "nominal_atomic_percent": {"Ba": 19.3, "La": 24.56, "O": 56.14}, "method": "One cell of this glass, which learned potentials quenched from the melt and DFT then relaxed. One cell's values scatter about the glass's. Springs kept the hot anions from pairing. So fast a quench leaves more disorder than a real glass has, and the composition may really crystallise or unmix. VASP then calculated the cells in r²SCAN+rVV10 at one k-point, without spin. A cell counts as relaxed if no force is over 0.15 eV/Å. A learned potential proposes how the ions follow a strain or a field, and directions in which it slides are pinned. That can leave one cell's modulus a fifth too high. The moduli are Voigt's averages, an upper bound. Neighbours are counted within 1.32 times the cation's usual distance to its three nearest anions, and their means are over the cations. The mean bond length averages each kind of bond's median. The formation energy is from the elements' crystals and molecules, whose runs had their own cutoff and k-meshes, with no correction. The electrons' responses are plain r²SCAN's. The spectrum is of independent electrons on a finer mesh, with the empty bands raised by HSE06's shift. Tauc's line is fitted where α is 30,000 to 200,000 per cm, and no gap is given where it ends well below the cells' lowest transitions. The index is at 633 nm, from ε∞ in a finite field, with that spectrum's dispersion.", "check_against_measurements": {"summary": "Against measurements on dense films and bulk glasses of oxides and oxynitrides, this method's mean error, and its root-mean-square error in a change, were: density 1% low and 5% (45 cases); Young's modulus 18% low and 21% (29 cases); index 1% high and 3% (34 cases); dielectric constant κ 3% low and 37% (76 cases); Tauc gap 13% low and 23% (31 cases, and 1 with no value). Over amorphous materials of all sorts, they were 1% high and 2% for 50 bond lengths, and 1% high and 13% for 53 coordination numbers. No formation energy or thermal conductivity was compared.", "properties": {"density": {"bar": "met", "least_change_taken_as_resolved": "12%"}, "Young's modulus": {"bar": "missed, with an error in a change of 21% (23% among films), against a bar of 11% and 64% for predicting no change", "least_change_taken_as_resolved": "26%"}, "refractive index": {"bar": "missed, with an error in a change of 4.1% among films, against a bar of 3.5% and 19% for predicting no change", "least_change_taken_as_resolved": "7%"}, "dielectric constant κ": {"bar": "missed, with an error in a change of 37% (45% among films), against a bar of 15% and 90% for predicting no change", "least_change_taken_as_resolved": "57%"}, "Tauc gap": {"bar": "missed, with an error in a change of 23%, against a bar of 9% and 39% for predicting no change", "least_change_taken_as_resolved": "26%"}, "mean bond length": {"bar": "missed, with an error in a change of 2.7% among films, against a bar of 2% and 22% for predicting no change", "least_change_taken_as_resolved": "4%"}, "mean coordination number": {"bar": "missed, with an error in a change of 13% (15% among films), against a bar of 10% and 69% for predicting no change", "least_change_taken_as_resolved": "17%"}}}, "known_limit": "In the comparison with measurements, five of nine films with much La or Zr had a calculated κ of 1.6 to 1.8 times the measured one, though two of LaLuO₃ had a third too little. So a rise in κ that comes from adding either may not be real.", "atoms_in_the_cell": {"Ba": 19, "La": 24, "O": 55}, "density_g_per_cm3": 5.718, "youngs_modulus_gpa": 49.961, "mean_coordination": 5.605, "mean_bond_length_angstrom": 2.533, "formation_energy_ev_per_atom": -3.281, "static_dielectric_constant": 20.577, "refractive_index": 2.001, "tauc_gap_ev": 4.214, "bulk_modulus_gpa": 45.432, "shear_modulus_gpa": 18.972, "electronic_dielectric_constant": 3.864, "hse06_gap_between_levels_at_gamma_ev": 3.962, "failures": [], "structure_from_the_learned_potential": {"cubic_cell_side_angstrom": 12.609, "positions_angstrom": {"Ba": [[12.142, 6.746, 3.201], [0.858, 10.615, 3.168], [7.206, 0.983, 1.921], [4.544, 1.015, 6.207], [11.59, 9.294, 6.318], [8.259, 4.233, 6.294], [7.159, 10.313, 7.218], [5.246, 3.954, 8.623], [10.917, 0.46, 7.986], [7.314, 1.091, 9.585], [1.303, 0.94, 5.809], [11.14, 1.133, 3.032], [6.257, 6.739, 1.636], [3.582, 0.387, 2.674], [8.62, 7.043, 8.645], [4.251, 11.983, 9.851], [3.613, 7.9, 9.759], [7.81, 0.969, 5.534], [1.408, 2.529, 9.662]], "La": [[2.982, 7.065, 3.452], [7.165, 10.501, 12.435], [0.844, 11.928, 12.281], [8.72, 7.544, 4.382], [10.077, 0.391, 11.84], [7.154, 3.905, 12.148], [5.626, 6.795, 6.263], [3.786, 9.484, 0.448], [0.984, 10.529, 9.111], [1.553, 3.427, 2.917], [11.68, 4.299, 6.102], [2.818, 5.557, 0.063], [5.28, 3.759, 3.855], [2.645, 4.543, 6.419], [12.59, 6.389, 9.211], [9.911, 3.684, 9.643], [2.826, 9.803, 6.154], [9.749, 6.609, 12.002], [9.975, 9.598, 1.691], [5.926, 10.117, 3.63], [11.902, 3.317, 12.608], [9.994, 9.937, 10.14], [8.995, 4.288, 2.815], [0.318, 8.266, 12.323]], "O": [[1.054, 1.128, 3.288], [8.498, 5.547, 0.973], [8.757, 8.848, 12.039], [7.378, 11.232, 4.963], [4.482, 8.493, 2.519], [0.668, 4.542, 7.79], [0.524, 11.264, 6.866], [1.487, 8.563, 4.549], [3.927, 6.094, 7.839], [4.971, 9.009, 5.696], [5.991, 3.188, 6.097], [11.24, 7.958, 10.502], [0.616, 8.375, 8.131], [5.741, 2.736, 10.817], [2.99, 2.558, 7.671], [11.625, 2.014, 5.976], [5.194, 10.116, 11.307], [9.815, 10.351, 7.934], [1.839, 9.772, 11.353], [11.434, 3.645, 2.247], [10.153, 5.58, 4.575], [4.458, 7.1, 12.275], [7.89, 7.937, 6.373], [2.409, 11.207, 1.263], [11.62, 11.432, 10.57], [5.696, 1.321, 3.83], [7.679, 8.777, 2.623], [0.9, 4.9, 4.677], [4.14, 5.709, 4.921], [6.932, 5.609, 7.791], [8.863, 2.145, 3.602], [5.991, 12.513, 7.931], [11.065, 7.555, 1.064], [8.921, 2.424, 11.814], [11.367, 5.0, 11.037], [3.204, 10.216, 8.424], [3.458, 4.942, 2.255], [10.404, 5.352, 7.939], [9.052, 11.776, 1.027], [1.491, 3.539, 0.296], [8.34, 5.243, 10.584], [11.432, 1.982, 10.129], [11.876, 0.983, 0.504], [6.701, 3.54, 1.835], [5.626, 11.209, 1.556], [1.797, 0.039, 10.199], [1.578, 6.617, 10.913], [3.126, 11.602, 4.774], [7.178, 5.663, 4.134], [8.959, 2.173, 7.986], [1.691, 7.255, 1.367], [12.131, 10.289, 0.942], [8.35, 11.639, 10.728], [3.099, 2.85, 4.534], [10.698, 8.907, 3.825]]}}, "structure_relaxed_by_dft": {"cubic_cell_side_angstrom": 12.56, "positions_angstrom": {"Ba": [[12.095, 6.733, 3.204], [0.845, 10.594, 3.182], [7.191, 0.986, 1.903], [4.532, 0.99, 6.167], [11.529, 9.221, 6.32], [8.23, 4.246, 6.276], [7.104, 10.277, 7.207], [5.242, 3.898, 8.612], [10.911, 0.402, 7.962], [7.351, 1.09, 9.529], [1.304, 0.925, 5.78], [11.082, 1.123, 3.077], [6.238, 6.705, 1.613], [3.563, 0.425, 2.624], [8.572, 7.028, 8.66], [4.258, 12.016, 9.845], [3.594, 7.888, 9.742], [7.8, 0.972, 5.54], [1.435, 2.548, 9.677]], "La": [[2.961, 7.035, 3.43], [7.127, 10.443, 12.376], [0.828, 11.914, 12.264], [8.678, 7.558, 4.371], [10.029, 0.391, 11.813], [7.088, 3.88, 12.099], [5.602, 6.744, 6.258], [3.766, 9.492, 0.444], [1.008, 10.511, 9.087], [1.522, 3.402, 2.91], [11.598, 4.236, 6.061], [2.796, 5.531, 0.071], [5.259, 3.741, 3.827], [2.632, 4.486, 6.405], [12.556, 6.357, 9.139], [9.899, 3.678, 9.6], [2.798, 9.734, 6.139], [9.709, 6.583, 11.93], [9.938, 9.568, 1.668], [5.871, 10.106, 3.605], [11.859, 3.305, 0.008], [9.952, 9.903, 10.078], [8.984, 4.299, 2.801], [0.315, 8.237, 12.261]], "O": [[1.044, 1.078, 3.253], [8.484, 5.509, 0.946], [8.721, 8.801, 11.941], [7.345, 11.182, 4.973], [4.467, 8.455, 2.489], [0.626, 4.446, 7.76], [0.459, 11.231, 6.821], [1.451, 8.502, 4.537], [3.895, 6.036, 7.809], [4.941, 8.951, 5.66], [5.955, 3.207, 6.104], [11.211, 7.941, 10.417], [0.703, 8.358, 8.085], [5.727, 2.581, 10.787], [3.004, 2.514, 7.691], [11.567, 1.948, 5.838], [5.175, 10.051, 11.227], [9.782, 10.42, 7.869], [1.856, 9.746, 11.308], [11.421, 3.661, 2.261], [10.125, 5.61, 4.568], [4.496, 7.002, 12.181], [7.869, 7.906, 6.381], [2.393, 11.176, 1.264], [11.572, 11.391, 10.507], [5.69, 1.293, 3.82], [7.631, 8.774, 2.58], [0.873, 4.86, 4.689], [4.114, 5.684, 4.904], [6.902, 5.589, 7.822], [8.81, 2.182, 3.593], [6.008, 12.508, 7.888], [11.018, 7.514, 1.05], [8.855, 2.413, 11.836], [11.341, 5.001, 10.981], [3.208, 10.269, 8.372], [3.428, 4.896, 2.264], [10.377, 5.393, 7.921], [8.984, 11.718, 1.026], [1.499, 3.49, 0.307], [8.301, 5.163, 10.538], [11.375, 1.971, 10.157], [11.81, 0.988, 0.541], [6.65, 3.553, 1.826], [5.547, 11.176, 1.505], [1.788, 0.059, 10.17], [1.58, 6.583, 10.855], [3.114, 11.517, 4.719], [7.144, 5.67, 4.118], [8.983, 2.198, 7.91], [1.696, 7.238, 1.347], [12.07, 10.263, 0.912], [8.322, 11.578, 10.689], [3.081, 2.799, 4.53], [10.667, 8.906, 3.809]]}}, "run_times": ["melt and quench on the learned potential PET-MAD-S 1.6 (with VASP's single points, to correct its pressure), 6 runs (98 atoms): 7,060 to 11,208 s each on 4 vCPUs (AMD EPYC).", "r²SCAN+rVV10 relaxation in VASP, 6 runs (98 atoms): 1,136 to 4,558 s each on 16 vCPUs (AMD EPYC, Intel Xeon).", "r²SCAN response to a field in VASP, 4 runs (98 atoms): 3,300 to 4,787 s each on 16 vCPUs (AMD EPYC, Intel Xeon).", "r²SCAN+rVV10 force constants in VASP, 4 runs (98 atoms): 1,005 to 2,918 s each on 16 vCPUs (AMD EPYC).", "r²SCAN+rVV10 elastic constants in VASP, 6 runs (98 atoms): 2,425 to 3,874 s each on 16 vCPUs (AMD EPYC, Intel Xeon).", "HSE06 levels in VASP, 4 runs (98 atoms): 441 to 757 s each on 16 vCPUs (AMD EPYC, Intel Xeon).", "r²SCAN optical spectrum in VASP, 4 runs (98 atoms): 2,216 to 3,694 s each on 16 vCPUs (AMD EPYC)."]}